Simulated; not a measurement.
{"formula": "Bi2Se3", "space_group": "R-3m", "property": "relaxed structure and ground state", "method": {"name": "r²SCAN-L", "program": "VASP 6.6.1", "in_general": "The crystal is relaxed with density functional theory in VASP, a plane-wave PAW code, using r²SCAN-L, a meta-GGA functional that takes the density's Laplacian in place of the orbitals' kinetic energy, with spin. DFT starts from a learned potential's guess (PET-MAD or PET-OMat) where that lies near the starting structure, and from the starting structure too where the guess goes far. A few collinear magnetic orders are tried wherever a moment survives, and the relaxation keeps the starting symmetry unless such an order lowers it. All this is at 0 K, for perfectly ordered crystals, without zero-point energy, spin–orbit coupling, a Hubbard U or long-range dispersion forces. VASP gives the energies, forces and stresses, and our own optimiser moves the atoms and the cell, with the stress corrected for the finite cutoff. With moments it converges badly in VASP at these settings. In our tests on 16 small magnets a tenth of its runs failed, and only four crystals had a result after four or more hours on 16 CPUs. Four elements that it doesn't take here converged in it to energies that seem too low by over 0.1 eV per atom, and a compound could do the same.", "caveats": ["Spin–orbit coupling, which is left out, may narrow or close this gap. In our tests on 266 insulators with bismuth, pooled over methods from PBE and r²SCAN to hybrids and G₀W₀, it took 0.45 eV off the gap in the median, and up to 1.7.", "In our tests this functional took one or more elements, which it isn't run on, to energies that seem too low by over 0.1 eV per atom. A compound could do the same."]}, "values": {"volume_Å3_per_atom": 30.31, "density_g_per_cm3": 7.18, "formation_energy_eV_per_atom": -0.436, "band_gap_eV": 0.76, "least_direct_gap_eV": 0.76, "magnetic_order": "none"}, "structure": {"cell": {"a": 4.17, "c": 30.186}, "sites": [["Bi", "6c", 0, 0, 0.3979], ["Se", "3a", 0, 0, 0], ["Se", "6c", 0, 0, 0.2173]], "relaxed_in": "r²SCAN-L", "starting_structure": "a measured one from the Crystallography Open Database", "before_relaxation": {"space_group": "R-3m", "cell": {"a": 4.143, "c": 28.636}, "sites": [["Bi", "6c", 0, 0, 0.4008], ["Se", "3a", 0, 0, 0], ["Se", "6c", 0, 0, 0.2117]]}}, "measured": ["Measured at an unlisted temperature: a = 4.143 Å and c = 28.636 Å (Nakajima, Journal of Physics and Chemistry of Solids, 1963; COD 9011965). The relaxed volume is 6.8% larger. In the measured cell, the relaxed fractional coordinates put every atom within 0.16 Å of its measured place."], "notes_on_the_results": {"notes": ["Relaxed Bi₂Se₃: space group R-3m, 5 atoms in the primitive cell, 30.31 Å³ per atom, 7.18 g/cm³", "Neighbours: Bi has 6 Se (3 at 2.86 and 3 at 3.10 Å) [BiSe₆ octahedron, angles 85 to 93°]. Se1 has 6 Bi at 3.10 Å. Se2 has 3 Bi at 2.86 Å.", "The strongest bonds, judged by their lengths, form layers, and the shortest contact between those is Se–Se at 3.89 Å.", "Formation energy: −0.436 eV per atom, from rhombohedral Bi (space group R-3m) and trigonal Se (space group P3_121).", "Magnetism: no moments survive from a start with parallel spins.", "Band gap (r²SCAN-L): 0.76 eV, direct, at Γ. Spin–orbit coupling, which is left out, may narrow or close this gap. In our tests on 266 insulators with bismuth, pooled over methods from PBE and r²SCAN to hybrids and G₀W₀, it took 0.45 eV off the gap in the median, and up to 1.7."]}, "run_times": {"this_calculation": ["VASP, r²SCAN-L single point (5 atoms, 49 k-points, spin-polarised, light settings): 61 s on 4 vCPUs (Intel Xeon).", "The learned potential PET-OMat, finite-difference Hessian to precondition DFT's relaxation, 2 runs (5 atoms): 8 to 9 s each on 4 vCPUs (AMD EPYC).", "VASP, r²SCAN-L relaxation (5 atoms, 100 k-points, 4 steps): 5.6 min on 4 vCPUs (Intel Xeon).", "VASP, r²SCAN-L relaxation (5 atoms, 144 k-points, 3 steps): 2.0 min on 16 vCPUs (Intel Xeon).", "VASP, r²SCAN-L single point with band energies (5 atoms, 144 k-points, bands at 91 k-points): 2.5 min on 4 vCPUs (AMD EPYC).", "Together these used 70 vCPU-minutes."]}}